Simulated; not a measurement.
{"formula": "Sr2Ca2P2O", "space_group": "I4/mmm", "property": "lattice thermal conductivity", "of": {"temperature_K": 300}, "method": {"name": "the phonons' Boltzmann equation with three-phonon, four-phonon and isotope scattering, and wave-like tunnelling between branches, on forces from r²SCAN", "program": "The DFT code, phono3py 4.13 and FourPhonon 1.3, with our own scripts for the force constants", "known_error": "In our test of r²SCAN near 300 K on 44 crystals that are bonded in three dimensions, it lay typically 13% above single crystals' measured values and 50% above polycrystals', and one in ten was off by a factor of 2."}, "notes": ["The crystal is taken as perfectly ordered, and any mixing of its elements on one kind of site, as in a solid solution, would usually lower the conductivity, and greatly if their masses differ widely.", "The conductivity is a mean over directions, for the perfect lattice as it is at 0 K, whether or not that survives to this temperature.", "The force constants were fitted to the forces in 98 randomly displaced supercells, with Born charges found by perturbation theory with r²SCAN.", "The strongest bonds set the cubic forces' share, which says little of a loosely held atom.", "The carriers' medians are weighted by the heat that each mode carries, and that of the free path needn't be the product of the other two. These medians follow whichever modes still carry the heat, so more scattering can raise them.", "Branches are counted from the lowest at each wavevector.", "The phonons' mesh has 2,250 wavevectors, and a listed mode's share of the heat is that of all its equivalent wavevectors together. The modes nearest Γ also stand for the longer waves that the mesh misses, so their shares, and those of the lowest frequencies, depend on the mesh.", "Tunnelling between branches is in the conductivity, and is left out of the shares of the heat and of the medians.", "The grains' walls are taken to scatter every phonon. The values by axis within one grain have the bulk crystal's tunnelling.", "Wavevectors q are in the reciprocal axes of the conventional cell.", "The remaining notes are on the crystal's structure and ground state.", "The gap in r²SCAN is typically 20 to 30% too narrow, by our tests."], "values": {"conductivity_W_per_m_K": 4.1, "conductivity_by_axis_W_per_m_K": {"a": 4.4, "b": 4.4, "c": 3.6}, "isotopically_pure_conductivity_W_per_m_K": 4.1, "conductivity_in_100_nm_grains_W_per_m_K": 2.7, "conductivity_by_axis_within_one_100_nm_grain_W_per_m_K": {"a": 3.0, "b": 3.0, "c": 2.1}, "frequency_below_which_heat_is_carried_in_100_nm_grains_cm-1": {"50%": 81, "90%": 303}, "percent_of_heat_by_the_lowest_three_branches_in_100_nm_grains": 52, "lattice_thermal_diffusivity_mm2_per_s": 2.6, "isochoric_heat_capacity_MJ_per_m3_K": 1.61, "heat_carriers": {"median_free_path_nm": 44, "median_speed_km_per_s": 3.3, "median_lifetime_ps": 11, "percent_of_heat_capacity_that_carries_half_the_heat": 0.68}, "frequency_below_which_heat_is_carried_cm-1": {"50%": 55, "90%": 236}, "percent_of_heat_by_frequency_cm-1": {"0 to 50": 47, "50 to 100": 26, "100 to 150": 9, "150 to 200": 6, "200 to 250": 4, "250 to 300": 2, "300 to 350": 4, "over 350": 2}, "percent_of_heat_by_branch": {"1": 24, "2": 22, "3": 23, "4": 3, "5": 5, "6": 2, "7 to 21": 22}, "modes_that_carry_the_most_heat": [{"branch": 1, "at": "q = (1/15, 0, 0)", "equivalent_wavevectors": 4, "frequency_cm-1": 16, "speed_km_per_s": 3.4, "lifetime_ps": 180, "percent_of_heat": 4.7}, {"branch": 3, "at": "q = (1/15, 0, 1/5)", "equivalent_wavevectors": 8, "frequency_cm-1": 37, "speed_km_per_s": 5.7, "lifetime_ps": 32, "percent_of_heat": 3.7}, {"branch": 3, "at": "q = (1/15, 0, 0)", "equivalent_wavevectors": 4, "frequency_cm-1": 30, "speed_km_per_s": 6.0, "lifetime_ps": 45, "percent_of_heat": 3.7}, {"branch": 1, "at": "q = (0, 0, 1/5)", "equivalent_wavevectors": 2, "frequency_cm-1": 14, "speed_km_per_s": 3.3, "lifetime_ps": 300, "percent_of_heat": 2.9}, {"branch": 2, "at": "q = (0, 0, 1/5)", "equivalent_wavevectors": 2, "frequency_cm-1": 14, "speed_km_per_s": 3.3, "lifetime_ps": 300, "percent_of_heat": 2.9}, {"branch": 3, "at": "q = (1/15, 1/15, 1/5)", "equivalent_wavevectors": 8, "frequency_cm-1": 47, "speed_km_per_s": 5.4, "lifetime_ps": 26, "percent_of_heat": 2.5}, {"branch": 1, "at": "q = (1/15, 0, 1/5)", "equivalent_wavevectors": 8, "frequency_cm-1": 23, "speed_km_per_s": 3.5, "lifetime_ps": 43, "percent_of_heat": 1.9}, {"branch": 2, "at": "q = (1/15, 0, 1/5)", "equivalent_wavevectors": 8, "frequency_cm-1": 24, "speed_km_per_s": 3.6, "lifetime_ps": 40, "percent_of_heat": 1.9}], "heat_capacity_weighted_anharmonic_linewidth_percent_of_frequency": 2.8, "cubic_forces_at_classical_thermal_displacements_percent_of_harmonic": 15, "four_phonon_percent_of_heat_carrying_phonons_scattering": 8, "tunnelling_percent_of_conductivity": 5}, "structure": {"cell": {"a": 4.56, "c": 15.808}, "sites": [["Sr", "4e", 0, 0, 0.1716], ["Ca", "4c", 0, 0.5, 0], ["P", "4e", 0, 0, 0.369], ["O", "2a", 0, 0, 0]], "relaxed_in": "r²SCAN", "starting_structure": "a calculated one, made by putting other elements into a structure from the Materials Project or the Crystallography Open Database and relaxing it with the learned potential PET-OMat"}, "ground_state": {"method": "r²SCAN", "program": "dft", "energy_above_hull_meV_per_atom": 0, "magnetic_order": "none"}, "notes_on_the_results": {"notes": ["The conductivity would be 10% higher without four-phonon scattering, and 1% lower in the relaxation-time approximation.", "Our own correction for the longest sound waves, which phono3py's mesh samples poorly, gives 12% of the conductivity.", "Tunnelling isn't calculated again for the mean values without four-phonon scattering, with one isotope of each element and in grains, but is held at 0.21 W/(m K).", "By the fitted force constants, the lowest optical mode at Γ is 99 cm⁻¹, moving the atoms mostly perpendicular to c, with 97% of its kinetic energy on Sr; and the lowest mode of the waves that double the cell, at q = (1/2, 1/2, 0), is 52 cm⁻¹, moving the atoms mostly perpendicular to c, with 100% of its kinetic energy on Ca.", "A separate calculation of its harmonic spectrum, by frozen waves, found no imaginary mode at its own wavevectors."]}, "run_times": {"this_property": ["Drawing of randomly displaced supercells: 1 s on 4 vCPUs (AMD EPYC).", "r²SCAN single point, 94 runs: from 14 s (21 atoms, 12 k-points) to 31 s (35 atoms, 8 k-points) on 4 vCPUs (AMD EPYC), summing to 36 min.", "r²SCAN single point, 8 runs: from 8 s (21 atoms, 36 k-points) to 24 s (35 atoms, 3×3×3 k-mesh) on 16 vCPUs, summing to 1.8 min.", "r²SCAN DFPT permittivity and Born charges with their ground state (7 atoms, 100 k-points, further k-points of its own for the field's response): 36 s on 4 vCPUs (AMD EPYC).", "phono3py and FourPhonon, phonon Boltzmann transport with three-phonon scattering and randomly sampled four-phonon processes, after a fit of force constants to given forces (7 atoms, 2,250 three-phonon q-points): 3.5 min on 16 vCPUs (Intel Xeon).", "Together these used 3.8 vCPU-hours."]}}